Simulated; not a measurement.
{"formula": "La2Pt4Sn3Ge", "space_group": "P-4m2", "property": "electric field gradients and quadrupole couplings", "method": {"name": "r²SCAN", "program": "dft", "known_error": "These runs use's own PAW data, which differ from the ground state's."}, "notes": ["The gradients are for atoms at rest. Vzz is the tensor's principal value of largest size. A coupling is the size of eQVzz/h, for the isotope's tabulated quadrupole moment Q (Stone, IAEA, INDC(NDS)-0833, 2021). A site's number counts its element's sites in the structure's order.", "Spin–orbit coupling is left out, which can move the gradients at and beside Pt and Sn. In our tests it moved some heavy elements' by next to nothing, and Bi's in Bi₂Se₃ by over half."], "caution": "Some of these results are doubtful; see the notes after them.", "values": {"sites": {"La": {"Vzz_1e21_V_per_m2": 1.77, "asymmetry": 0.64, "isotope": "139La", "quadrupole_coupling_size_MHz": 8.8, "highest_NQR_line_MHz": 1.8}, "Pt1": {"Vzz_1e21_V_per_m2": -2.21, "asymmetry": 0.0, "Vzz_axis": "along c"}, "Pt2": {"Vzz_1e21_V_per_m2": -1.97, "asymmetry": 0.0, "Vzz_axis": "along c"}, "Pt3": {"Vzz_1e21_V_per_m2": 3.57, "asymmetry": 0.78, "Vzz_axis": "at right angles to c"}, "Sn1": {"Vzz_1e21_V_per_m2": -10.6, "asymmetry": 0.0}, "Sn2": {"Vzz_1e21_V_per_m2": -0.72, "asymmetry": 0.03}, "Ge": {"Vzz_1e21_V_per_m2": -6.11, "asymmetry": 0.0, "isotope": "73Ge", "quadrupole_coupling_size_MHz": 29.0, "highest_NQR_line_MHz": 4.83}}}, "structure": {"cell": {"a": 4.609, "c": 10.371}, "sites": [["La", "2g", 0, 0.5, 0.2536], ["Pt", "1a", 0, 0, 0], ["Pt", "1b", 0.5, 0.5, 0], ["Pt", "2g", 0, 0.5, 0.6174], ["Sn", "1c", 0.5, 0.5, 0.5], ["Sn", "2g", 0, 0.5, 0.8704], ["Ge", "1d", 0, 0, 0.5]], "relaxed_in": "r²SCAN", "starting_structure": "a calculated one from the Alexandria database"}, "ground_state": {"method": "r²SCAN", "program": "dft", "energy_above_hull_meV_per_atom": 42, "magnetic_order": "none"}, "notes_on_the_results": {"notes": ["By Löwdin's projections in the DFT code, Pt1's d orbitals hold 9.11 electrons, and dxy + dx²−y² − (dxz + dyz)/2 − dz² is +0.02, with z along the axis of Vzz; Pt2's d orbitals hold 9.11 electrons, and dxy + dx²−y² − (dxz + dyz)/2 − dz² is +0.01, with z along the axis of Vzz; Pt3's d orbitals hold 9.01 electrons, and dxy + dx²−y² − (dxz + dyz)/2 − dz² is +0.05, with z along the axis of Vzz. These counts move charge from anions to cations, so they compare only between sites with like neighbours, and to about 0.03 electron. A positive imbalance makes Vzz more positive, but uneven p orbitals, which aren't counted, often outweigh it.", "The gradient at Pt1, Pt2 and Pt3 is what is left of large parts that cancel.", "At La, Sn1, Sn2 and Ge, a coarser mesh of k-points may change the gradient by up to a quarter, or by 0.04 × 10²¹ V/m² where it is small.", "We haven't compared a gradient at Pt1, Pt2 and Pt3 with measurement, so the known error doesn't cover it."]}, "run_times": {"this_property": ["r²SCAN single point with electric field gradients (10 atoms, 1,800 k-points): 87 s on 4 vCPUs (Intel Xeon).", "r²SCAN single point with electric field gradients on a coarser k-mesh as a check (10 atoms, 800 k-points): 1.9 min on 4 vCPUs (Intel Xeon).", "r²SCAN single point (10 atoms, 384 k-points): 62 s on 4 vCPUs (AMD EPYC).", "Together these used 17 vCPU-minutes."]}}